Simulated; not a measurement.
{"formula": "KBrCl6", "space_group": "C2/m", "property": "relaxed structure and formation energy", "method": {"name": "r²SCAN+rVV10", "program": "dft"}, "notes": ["A learned potential took the relaxation's first steps, and DFT finished it. No distortion of lower symmetry was looked for, except any that an order of spins or orbitals brings, so the crystal may be unstable against one.", "The hull is built from a list of measured and predicted phases of these elements, in the same method. Most of those were relaxed by a learned potential and then loosely by DFT, which in a few left the potential's cell as it was.", "A label such as Cl1 counts that element's sites, in the structure's order.", "The formation energy is relative to bcc K, solid Br₂ and Cl₂ molecules.", "Our list of phases has no other structure of this formula, so none was compared.", "The gap of a halide in r²SCAN+rVV10 is typically 25 to 35% too narrow, by our tests."], "values": {"formation_energy_eV_per_atom": -0.689, "energy_above_hull_meV_per_atom": 45, "cohesive_energy_eV_per_atom": 1.97, "band_gap_eV": 2.17, "gap_is_direct": false, "least_direct_gap_eV": 2.18, "density_g_per_cm3": 2.31, "volume_Å3_per_atom": 29.85, "magnetic_order": "none", "dimensions_of_bonding": 3, "is_polar": false, "nearest_neighbours_Å": {"Cl–Cl": 2.04, "Br–Cl": 2.4, "K–Cl": 3.14}, "neighbours": {"K": "8 Cl (2 at 3.14 and 6 at 3.26 Å) [4 more Cl at 3.93 Å]", "Br": "2 Cl at 2.40 Å (180° apart)", "Cl1": "1 Br at 2.40 Å and 2 K at 3.14 and 3.26 Å", "Cl2": "1 Cl at 2.04 Å and 1 K at 3.26 Å"}, "lowest_mixture_of_other_formulas": [{"formula": "Cl2", "space_group": "Cmce", "share_of_atoms": 0.5, "formation_energy_eV_per_atom": -0.207, "structure_is_from": "the Materials Project"}, {"formula": "KBrCl2", "space_group": "P2_1/c", "share_of_atoms": 0.5, "formation_energy_eV_per_atom": -1.261, "structure_is_from": "OQMD"}], "energy_above_that_mixture_meV_per_atom": 45}, "structure": {"cell": {"a": 7.789, "b": 11.472, "c": 5.577, "beta": 106.55}, "sites": [["K", "2a", 0, 0, 0], ["Br", "2d", 0, 0.5, 0.5], ["Cl", "4i", 0.2104, 0, 0.572], ["Cl", "8j", 0.1815, 0.3051, 0.8626]], "relaxed_in": "r²SCAN+rVV10", "before_relaxation": {"source": "a calculated one from the Alexandria database", "space_group": "C2/m", "cell": {"a": 8.059, "b": 12.572, "c": 5.758, "beta": 108.95}, "sites": [["K", "2a", 0, 0, 0], ["Br", "2d", 0, 0.5, 0.5], ["Cl", "4i", 0.2168, 0, 0.5618], ["Cl", "8j", 0.1883, 0.3047, 0.871]]}}, "notes_on_the_results": {"notes": ["No moments survive from a start with parallel spins.", "The band gap is indirect, from a point near k = (0.46, 0, 0.26) to the zone-boundary point k = (0, 1, 0). The least direct gap lies at a point near k = (0.46, 0, 0.26). Here k is in the reciprocal axes of the conventional cell."], "on_the_method": {"known_error": "On compounds with a large volume per atom in our tests, it missed measured formation enthalpies by 0.06 eV per atom and volumes by 1.7% on average. Its competing phases and elements may have used any of our builds. Put on one zero, their energies agreed within 0.13 meV per atom in nine of ten, but about one magnetic run in fifty ended in another state."}}, "run_times": {"relaxation_and_ground_state": ["The learned potential PET-MAD, first guess at the structure, which DFT may not use (8 atoms): 14 s on 4 vCPUs (Intel Xeon).", "r²SCAN+rVV10 single point, 2 runs (8 atoms): 8 s (36 k-points, spin-polarised) and 14 s (160 k-points) on 4 vCPUs (Intel Xeon).", "r²SCAN+rVV10 relaxation (8 atoms, 36 k-points, 8 steps): 11 s on 4 vCPUs (Intel Xeon).", "r²SCAN+rVV10 single point with band energies (8 atoms, 45 k-points, bands at 98 k-points): 5 s on 16 vCPUs (Intel Xeon).", "r²SCAN+rVV10 single point with band energies, 3 runs (8 atoms, 45 k-points): from 8 s (bands at 10 k-points) to 14 s (bands at 49 k-points) on 4 vCPUs (Intel Xeon), summing to 33 s.", "Together these used 6.7 vCPU-minutes."]}}